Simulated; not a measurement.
{"formula": "MgZr3Ti2", "space_group": "P4/mmm", "property": "plasma frequency and Fermi velocity", "method": {"name": "r²SCAN", "program": "The DFT code and BoltzTraP2 26.3.1", "known_error": "In our tests on 28 metals, its plasma frequencies missed the measured ones by 13% in the median and were mostly too high, most of all in the magnets Fe and FeSn, at 1.7 and 2.6 times the measured."}, "notes": ["BoltzTraP2 interpolated the bands from 2530 irreducible k-points. The sums over the Fermi surface are at 300 K, without spin–orbit coupling. The plasma frequency is Drude's, unscreened. All electrons are taken to have one mean free path λ, which isn't calculated. Correlations that make electrons heavier are left out."], "values": {"plasma_frequency_eV": 3.6, "rms_fermi_velocity_1e5_m_per_s": 3.21, "resistivity_times_mean_free_path_1e-16_ohm_m2": 13.3, "lowest_plasma_frequency_eV": 2.71, "highest_plasma_frequency_eV": 3.97, "resistivity_times_mean_free_path_along_best_axis_1e-16_ohm_m2": 10.6, "resistivity_times_mean_free_path_along_worst_axis_1e-16_ohm_m2": 27.5}, "structure": {"cell": {"a": 3.052, "c": 13.697}, "sites": [["Mg", "1a", 0, 0, 0], ["Zr", "1d", 0.5, 0.5, 0.5], ["Zr", "2h", 0.5, 0.5, 0.1897], ["Ti", "2g", 0, 0, 0.3404]], "relaxed_in": "r²SCAN", "starting_structure": "a calculated one from the Alexandria database"}, "ground_state": {"method": "r²SCAN", "program": "dft", "energy_above_hull_meV_per_atom": 48, "magnetic_order": "none"}, "notes_on_the_results": {"notes": ["The plasma frequency is 3.97 eV in the ab plane and 2.71 along c, with a root mean square of 3.60. On their own k-mesh, these sums have 1.03 states per eV and atom at the Fermi level.", "The resistivity times λ is 10.6 × 10⁻¹⁶ Ω m² in the ab plane and 27.5 along c, with a harmonic mean of 13.3."]}, "run_times": {"this_property": ["r²SCAN single point with band energies, 2 runs (6 atoms, 324 k-points): 12 s (bands at 77 k-points) and 13 s (bands at 180 k-points) on 4 vCPUs (AMD EPYC).", "r²SCAN single point with band energies, 8 runs (6 atoms, 324 k-points): from 6 s (bands at 320 k-points) to 13 s (bands at 1,265 k-points) on 16 vCPUs (AMD EPYC), summing to 74 s.", "BoltzTraP2, band interpolation and Boltzmann transport, 5 runs (6 atoms, 7 bands): from 4 s (77 irreducible k-points) to 64 s (2,530 irreducible k-points) on 4 vCPUs (AMD EPYC), summing to 85 s.", "Together these used 27 vCPU-minutes."]}}